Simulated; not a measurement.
{"formula": "Fe3Rh12Al", "space_group": "P4/mmm", "property": "magnetic ground state among collinear orders", "method": {"name": "r²SCAN", "program": "dft", "known_error": "On metals of V to Ni other than oxides and halides in our tests, it told rightly whether a magnet has a net moment or is an antiferromagnet in 82 of 96, made strong magnets' net moments 14% too large on average, and gave moments to 13 of 22 that have no magnetic order. Its competing phases and elements may have used any of our builds. Put on one zero, their energies agreed within 0.13 meV per atom in nine of ten, but about one magnetic run in fifty ended in another state."}, "notes": ["The moments are spins alone, and a site's is that within a sphere whose radius is about 0.4 of its atom's shortest bond.", "A label such as Fe1 counts that element's sites, in the structure's order.", "Moments that are too large can reverse the polarisation's sign, as they do in iron.", "r²SCAN puts the magnetic metals Cr, Fe and Co too low in energy beside many of their compounds, so one that has been made can seem unstable, most of all where that element is among its competing phases.", "In our tests r²SCAN made most magnetic metals' net moments too large, a few by over half. A weak moment can be several times too large, and even a large one may not be real."], "caution": "Some of these results are doubtful; see the notes after them.", "values": {"magnetic_order": "ferrimagnetic", "kind_of_order_is_decided_in_this_method": false, "net_moment_μB_per_formula_unit": 4.23, "magnetisation_T": 0.23, "site_moments_μB": {"Fe1": 3.37, "Fe2": [3.34, -3.34], "Rh1": 0.29, "Rh3": [0.33, -0.26], "Rh4": [0.37, 0.0], "Rh5": [0.2, -0.24]}, "spin_polarisation_at_fermi_level_percent": -9, "list_of_orders": [{"order": "the ground state's order (spins opposed in half of the Fe1–Fe2 pairs at 3.78 Å, none of the Fe1–Fe1 pairs at 3.79 Å and all of the Fe2–Fe2 pairs at 7.53 Å)", "energy_meV_per_magnetic_atom": -8.7}, {"order": "spins opposed in all of the Fe1–Fe2 pairs at 3.78 Å, none of the Fe1–Fe1 pairs at 3.79 Å and all of the Fe2–Fe2 pairs at 7.53 Å", "energy_meV_per_magnetic_atom": -5.8}, {"order": "spins opposed in all of the Fe1–Fe2 pairs at 3.78 Å, none of the Fe1–Fe1 pairs at 3.79 Å and none of the Fe2–Fe2 pairs at 7.53 Å", "energy_meV_per_magnetic_atom": -0.9}, {"order": "parallel spins", "energy_meV_per_magnetic_atom": 0}]}, "structure": {"cell": {"a": 3.784, "c": 15.106}, "sites": [["Fe", "1a", 0, 0, 0], ["Fe", "2g", 0, 0, 0.2506], ["Rh", "1c", 0.5, 0.5, 0], ["Rh", "1d", 0.5, 0.5, 0.5], ["Rh", "2h", 0.5, 0.5, 0.249], ["Rh", "4i", 0, 0.5, 0.1247], ["Rh", "4i", 0, 0.5, 0.3736], ["Al", "1b", 0, 0, 0.5]], "relaxed_in": "r²SCAN", "starting_structure": "a calculated one from the Alexandria database"}, "ground_state": {"method": "r²SCAN", "program": "dft", "energy_above_hull_meV_per_atom": 44}, "notes_on_the_results": {"notes": ["By their coarse meshes of k-points, the list's energies can be several meV off.", "The polarisation is averaged over about 0.1 eV, and is negative since it favours the minority spin.", "The magnetic order is undecided, since the lowest states are too close to rank with confidence. One of them has opposed spins and no net moment, and the values are for another. Spins are opposed in half of the Fe1–Fe2 pairs at 3.79 Å and in none of the Fe1–Fe1 pairs at 5.35 Å.", "This is the lowest state found from 16 collinear starts. The list's distances and energies, per Fe, are from rougher runs with fewer k-points, on the structure relaxed from parallel spins. With the two compared states relaxed and with the full k-points, this state lies 7.3 meV per Fe below parallel spins. The list leaves out further states, from +0.5 up.", "In its magnetic order, a distortion shifts atoms by up to 0.01 Å, which is averaged out in the structure that is given."]}}